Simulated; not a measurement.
{"formula": "PbTa3S6", "space_group": "P6_3/mcm", "property": "electric field gradients and quadrupole couplings", "method": {"name": "r²SCAN", "program": "dft", "known_error": "In our tests on 74 crystals, 83 quadrupole couplings of various elements lay typically 10% from the measured ones, and within 25% four times in five, though small ones can be far off."}, "notes": ["The gradients are for atoms at rest. Vzz is the tensor's principal value of largest size. A coupling is the size of eQVzz/h, for the isotope's tabulated quadrupole moment Q (Stone, IAEA, INDC(NDS)-0833, 2021). A site's number counts its element's sites in the structure's order.", "Spin–orbit coupling is left out, which can move the gradients at and beside Pb and Ta. In our tests it moved some heavy elements' by next to nothing, and Bi's in Bi₂Se₃ by over half.", "We haven't compared a gradient at Pb with measurement, so the known error doesn't cover it."], "caution": "Some of these results are doubtful; see the notes after them.", "structure": {"cell": {"a": 5.805, "c": 14.949}, "sites": [["Pb", "2b", 0, 0, 0], ["Ta", "2a", 0, 0, 0.25], ["Ta", "4c", "1/3", "2/3", 0.25], ["S", "12k", 0.3361, 0, 0.1466]], "relaxed_in": "r²SCAN", "starting_structure": "a calculated one from the Materials Project"}, "values": {"sites": {"Pb": {"Vzz_1e21_V_per_m2": -5.94, "asymmetry": 0.0}, "Ta1": {"Vzz_1e21_V_per_m2": -9.6, "asymmetry": 0.0, "isotope": "181Ta", "quadrupole_coupling_size_MHz": 736, "highest_NQR_line_MHz": 158}, "Ta2": {"Vzz_1e21_V_per_m2": -6.93, "asymmetry": 0.0, "isotope": "181Ta", "quadrupole_coupling_size_MHz": 532, "highest_NQR_line_MHz": 114}, "S": {"Vzz_1e21_V_per_m2": 2.16, "asymmetry": 0.64, "Vzz_axis": "at 49° to its shortest bond (to Ta)", "isotope": "33S", "quadrupole_coupling_size_MHz": 3.63, "highest_NQR_line_MHz": 1.93}}}, "ground_state": {"method": "r²SCAN", "program": "dft", "energy_above_hull_meV_per_atom": 0, "magnetic_order": "none"}, "notes_on_the_results": {"notes": ["By Löwdin's projections, S's p orbital along the axis of Vzz holds 1.47 electrons, and the two across it 1.53 each on average. These counts move charge from anions to cations, so they compare only between sites with like neighbours, and to about 0.03 electron. In our tests an imbalance of under 0.2 electron followed the gradient poorly.", "At Pb, Ta1 and Ta2, a coarser mesh of k-points may change the gradient by up to a quarter, or by 0.04 × 10²¹ V/m² where it is small."]}, "run_times": {"this_property": ["r²SCAN single point with electric field gradients, 2 runs (20 atoms): 12 s (605 k-points) and 14 s (324 k-points) on 16 vCPUs (AMD EPYC).", "r²SCAN single point (20 atoms, 324 k-points): 18 s on 16 vCPUs (AMD EPYC).", "Together these used 12 vCPU-minutes."]}}